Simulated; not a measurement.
{"formula": "BaMg(CO3)2", "space_group": "R-3m", "property": "electric field gradients and quadrupole couplings", "method": {"name": "r²SCAN", "program": "dft", "known_error": "In our tests on 74 crystals, 83 quadrupole couplings of various elements lay typically 10% from the measured ones, and within 25% four times in five, though small ones can be far off."}, "notes": ["The gradients are for atoms at rest. Vzz is the tensor's principal value of largest size. A coupling is the size of eQVzz/h, for the isotope's tabulated quadrupole moment Q (Stone, IAEA, INDC(NDS)-0833, 2021).", "The remaining notes are on the crystal's structure and ground state.", "The gap in r²SCAN is typically 20 to 30% too narrow, by our tests."], "caution": "Some of these results are doubtful; see the notes after them.", "structure": {"cell": {"a": 5.035, "c": 16.57}, "sites": [["Ba", "3a", 0, 0, 0], ["Mg", "3b", 0, 0, 0.5], ["C", "6c", 0, 0, 0.2404], ["O", "18h", 0.147, 0.853, 0.2426]], "relaxed_in": "r²SCAN", "starting_structure": "a calculated one from the Materials Project"}, "values": {"sites": {"Ba": {"Vzz_1e21_V_per_m2": 7.33, "asymmetry": 0.0, "isotope": "137Ba", "quadrupole_coupling_size_MHz": 41.8, "highest_NQR_line_MHz": 20.9}, "Mg": {"Vzz_1e21_V_per_m2": 0.147, "asymmetry": 0.0, "Vzz_axis": "along c", "isotope": "25Mg", "quadrupole_coupling_size_MHz": 0.709, "highest_NQR_line_MHz": 0.213}, "C": {"Vzz_1e21_V_per_m2": 3.1, "asymmetry": 0.0}, "O": {"Vzz_1e21_V_per_m2": 12.2, "asymmetry": 1.0, "isotope": "17O", "quadrupole_coupling_size_MHz": 7.53, "highest_NQR_line_MHz": 1.99}}}, "ground_state": {"method": "r²SCAN", "program": "dft", "energy_above_hull_meV_per_atom": 2, "magnetic_order": "none"}, "notes_on_the_results": {"notes": ["Where the asymmetry is near 1, Vzz's sign and axis say little."]}, "run_times": {"this_property": ["r²SCAN single point with electric field gradients (10 atoms, 320 k-points): 5 s on 4 vCPUs (AMD EPYC)."]}}